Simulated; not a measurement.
{"formula": "Ag8TeSe2", "space_group": "Cm", "property": "electric field gradients and quadrupole couplings", "method": {"name": "r²SCAN", "program": "dft", "known_error": "In our tests on 74 crystals, 83 quadrupole couplings of various elements lay typically 10% from the measured ones, and within 25% four times in five, though small ones can be far off."}, "notes": ["The gradients are for atoms at rest. Vzz is the tensor's principal value of largest size. A site's number counts its element's sites in the structure's order.", "Spin–orbit coupling is left out, which can move the gradients at and beside Te. In our tests it moved some heavy elements' by next to nothing, and Bi's in Bi₂Se₃ by over half.", "The remaining notes are on the crystal's structure and ground state.", "r²SCAN puts Cu's and Ag's filled d levels too high, so such a compound's gap is typically 0.6 to 1.1 eV too narrow, and can close."], "caution": "Some of these results are doubtful; see the notes after them.", "values": {"sites": {"Ag1": {"Vzz_1e21_V_per_m2": -6.91, "asymmetry": 0.86, "Vzz_axis": "at 40° to its shortest bond (to Ag)"}, "Ag2": {"Vzz_1e21_V_per_m2": -8.16, "asymmetry": 0.09, "Vzz_axis": "along c"}, "Ag3": {"Vzz_1e21_V_per_m2": 6.13, "asymmetry": 0.27, "Vzz_axis": "at 90° to its shortest bond (to Se)"}, "Ag4": {"Vzz_1e21_V_per_m2": 6.25, "asymmetry": 0.44, "Vzz_axis": "at 76° to its shortest bond (to Se)"}, "Ag5": {"Vzz_1e21_V_per_m2": 10.6, "asymmetry": 0.14, "Vzz_axis": "at 88° to its shortest bond (to Se)"}, "Te": {"Vzz_1e21_V_per_m2": -8.54, "asymmetry": 0.75}, "Se": {"Vzz_1e21_V_per_m2": 13.1, "asymmetry": 0.94}}}, "structure": {"cell": {"a": 7.684, "b": 15.16, "c": 4.364, "beta": 114.86}, "sites": [["Ag", "2a", 0, 0, 0], ["Ag", "2a", 0.2781, 0, 0.7041], ["Ag", "4b", 0.007, 0.1428, 0.5043], ["Ag", "4b", 0.2122, 0.3623, 0.7892], ["Ag", "4b", 0.3126, 0.1142, 0.2271], ["Te", "2a", 0.7051, 0, 0.2565], ["Se", "4b", 0.3818, 0.2118, 0.7687]], "relaxed_in": "r²SCAN", "starting_structure": "a calculated one from the Alexandria database"}, "ground_state": {"method": "r²SCAN", "program": "dft", "energy_above_hull_meV_per_atom": 60, "magnetic_order": "none"}, "notes_on_the_results": {"notes": ["By Löwdin's projections, Ag1's d orbitals hold 9.88 electrons, and dxy + dx²−y² − (dxz + dyz)/2 − dz² is +0.01, with z along the axis of Vzz; Ag2's d orbitals hold 9.89 electrons, and dxy + dx²−y² − (dxz + dyz)/2 − dz² is +0.01, with z along the axis of Vzz; Ag5's d orbitals hold 9.88 electrons, and dxy + dx²−y² − (dxz + dyz)/2 − dz² is −0.03, with z along the axis of Vzz. These counts move charge from anions to cations, so they compare only between sites with like neighbours, and to about 0.03 electron. A positive imbalance makes Vzz more positive, but uneven p orbitals, which aren't counted, often outweigh it.", "At Te and Se, a coarser mesh of k-points may change the gradient by up to a quarter, or by 0.04 × 10²¹ V/m² where it is small.", "Where the asymmetry is near 1, Vzz's sign and axis say little.", "The remaining notes are on the crystal's structure and ground state.", "The crystal's relaxation moved far from the starting structure."]}, "run_times": {"this_property": ["r²SCAN single point with electric field gradients, 2 runs (11 atoms): 36 s (420 k-points) and 49 s (900 k-points) on 16 vCPUs.", "r²SCAN single point (11 atoms, 420 k-points): 59 s on 16 vCPUs (Intel Xeon).", "Together these used 38 vCPU-minutes."]}}